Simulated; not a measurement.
{"formula": "Sr2Ca2Pd15", "space_group": "R-3m", "property": "optical response and colour of a metal", "method": {"name": "r²SCAN", "program": "dft", "known_error": "In our tests on 21 metals, its reflectance near 633 nm missed the measured one by 4 percentage points in the median, but by 19 to 28 in copper, TiN and AuAl₂, and in an earlier test by 38 in VN."}, "notes": ["The spectrum is that of independent particles, without local fields or spin–orbit coupling. The free electrons' damping isn't calculated, but taken as 0.1 eV. The transitions between bands are smeared by 0.1 eV, and their lifetimes, which would smooth peaks and dips, are left out.", "A reflectance is a flat surface's at normal incidence, and the colour is that of its mirror reflection in daylight. They and ε are means over polarisations. The film is free-standing and has that mean ε, and the sunlight is AM1.5G. The sphere is far smaller than the wavelength, and a value for a range is a mean over photon energy.", "The lowest plasmon is taken as the first energy at which ε₁ rises through zero with an ε₂ under 2, or under 5 if that zero is sharp. The strongest peak of energy loss can lie far higher."], "structure": {"cell": {"a": 9.306, "c": 13.779}, "sites": [["Sr", "6c", 0, 0, 0.3563], ["Ca", "6c", 0, 0, 0.1059], ["Pd", "9d", 0.5, 0, 0.5], ["Pd", "18f", 0.3036, 0, 0], ["Pd", "18h", 0.1644, 0.8356, 0.4885]], "relaxed_in": "r²SCAN", "starting_structure": "a calculated one from the Alexandria database"}, "values": {"unscreened_plasma_energy_of_free_electrons_eV": 3.01, "least_unscreened_plasma_energy_over_polarisations_eV": 2.84, "polarisation_of_plasmon_and_onset": "along c", "lowest_plasmon_eV": 7.27, "interband_onset_eV": null, "reflectance_percent": {"450 nm": 53, "550 nm": 57, "633 nm": 59, "650 nm": 59}, "permittivity_at_633_nm": {"ε1": -5.6, "ε2": 19}, "interband_ε2": {"0.5 eV": 61, "0.75 eV": 53, "1 eV": 41, "1.25 eV": 29, "1.5 eV": 22, "2 eV": 18, "3 eV": 9.4, "5 eV": 5.4}, "plasmonic_quality_−ε1/ε2_at_633_nm": 0.3, "colour_CIELAB": {"L*": 80, "a*": 0, "b*": 4, "C*": 4}, "sunlight_absorbed_by_an_opaque_piece_percent": 39, "daylight_through_a_10_nm_film_percent": 28, "width_of_hyperbolic_range_eV": 0.0, "absorption_of_a_small_sphere_in_water_um2_per_um3": {"400 to 700 nm": 20, "700 to 1350 nm": 5.5}, "mean_interband_ε2_from_800_to_2500_nm": 40}, "ground_state": {"method": "r²SCAN", "program": "dft", "energy_above_hull_meV_per_atom": 44, "magnetic_order": "none"}, "notes_on_the_results": {"notes": ["The free electrons' plasma energy is 3.01 eV (2.8 across c and 3.3 along c). The plasmon is given for light polarised along c, where the crystal conducts best. With the transitions between bands, the lowest plasmon lies at 7.27 eV, where that polarisation's ε₁ rises through zero and ε₂, with the free electrons' part, is 2.0. By axis, the lowest plasmons are: none under 8 eV across c and 7.27 eV along c.", "For light polarised along c, the ε₂ of the transitions between bands is already over 1 at 0.3 eV, the lowest energy that is looked at, so no onset is given. A clear window, in which it stays under 1 just above the plasmon, is looked for only where the plasmon lies under 5 eV.", "At 633 nm, depending on the polarisation, it reflects 57% across c and 64% along c, a contrast of 7 points.", "The absorption of a small sphere of it in water has no strong, clear peak between 0.5 and 5 eV, but rises to 91 μm² per μm³ by 5 eV. The sphere's plasmon needs ε₁ near −3.5 and a small ε₂.", "From 7.27 eV to 8 eV, the highest that is looked at, ε₁ is negative for one polarisation and positive for another. But to count as hyperbolic it has to be larger in size than ε₂ in both, and no such range is 0.05 eV wide. Within that stretch it comes nearest at 7.68 eV, where ε is −1.1 + 2.0i across c and 0.36 + 1.9i along c."]}, "run_times": {"this_property": ["r²SCAN single point with independent-particle optics (19 atoms, 6×6×6 k-mesh, 353 bands, k·p interpolation between the k-points): 3.2 min on 16 vCPUs (Intel Xeon)."]}}